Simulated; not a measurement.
{"subject": "Diffusion of one Cr adatom on Mo(100)", "series": ["Adatoms on Mo(100), in which the adatom changes", "Cr adatoms on metals' bcc (100) faces, in which the substrate's metal changes"], "substrate": "The cell has Mo₉₆ and one adatom, in 12.52 × 12.52 Å at 90°, and is 23.3 Å high. It was cut from the bcc crystal (a = 3.130 Å in PBEsol), and its lowest 32 atoms are held. The clean slab was relaxed in each semilocal method, also from one random shake, which found nothing lower by over 0.02 eV. No other reconstruction was tried, whatever the real face does.", "method": {"PBEsol": "Plane-wave PAW in the DFT code, with a cutoff of 420 eV (the middle of a smooth one), 3 × 3 k-points centred on Γ, Gaussian smearing of 0.15 eV extrapolated to zero, and a dipole correction. Spin is collinear, with a free moment. Each site and saddle is converged to 0.03 eV/Å on DFT's own forces, and each saddle's DFT curvature along its path is negative or nearly zero, unless a doubt says otherwise. Forces had an SCF tolerance of 1e-6 eV an atom, which is looser than the default. Each energy had the default, and the program's search for lower electronic states. In a magnetic slab that search keeps the order of the slab's moments.", "r²SCAN+rVV10": "Converged in the same way at its own lattice constant (+0.4%), with a cutoff of 510 eV. PBEsol's points didn't give its barriers, so it had a search of its own, from those paths.", "RPBE": "Converged in the same way at its own lattice constant (+1.4%), with a cutoff of 420 eV. Its points began at PBEsol's, and it had no search of its own for other sites or paths.", "search": "The learned potential PET-OMat-S v1.0.0, corrected to this case's 89 PBEsol points, proposed the structures. From 9 unlike places it found 1 site and traced 2 paths between sites, and 4 exchanges with one surface atom, of which DFT followed the lowest if it came within about 0.6 eV of the hops. Every energy here is DFT's, but which sites a saddle joins, and the stability of each point in other directions, rest on that corrected potential.", "left_out": "The energies have no zero-point or thermal part, and no spin–orbit coupling. The cell is neutral, and the surface has no defects but those named."}, "known_errors": ["Against 87 measured barriers on flat faces, mostly of metals, r²SCAN+rVV10's median error is 26% (0.08 eV), more often too high than too low, which misses our mark of 20%. Between cases that share an adatom or a substrate and differ by over 0.1 eV, it has the right order in 169 of 186 pairs, with a mean error of 47% of the mean difference. The measurements have errors too, and those of different laboratories sometimes differ severalfold. On the 67 that all three have, the median errors are 25% in r²SCAN+rVV10, 26% in PBEsol and 19% in RPBE.", "Against 26 measured adsorption energies of metal atoms, nearly all on metals, r²SCAN+rVV10's median error is 26% (0.53 eV; always guessing the measured median gives 15%), and it binds too strongly in 21. That misses our mark of 10%.", "A harder search from other starts, begun on another potential, was made for 24 random cases of this sort. It changed none of 31 barriers by over 0.03 eV, and 2 more had a value in only one of the searches. Rearranged structures are only met by chance, and it met one over 0.1 eV below the usual search's lowest in 1 of those cases. In one its lowest site was 1.6 eV (20%) higher.", "In 15 random cases on flat metals, two more layers with a finer k-mesh and more vacuum changed barriers by a mean of 0.01 eV (2% of their mean size) and at most 0.03 eV, and adsorption energies by a mean of 0.04 eV (1% or less of their mean size) and at most 0.14 eV. In 1 case the larger cell gave no barrier. In one more the two cells' lowest sites were unlike structures, 2.8 eV apart.", "In 11 random cases on flat metals, a wider cell changed barriers by a mean of 0.01 eV (3% of their mean size) and at most 0.07 eV, and adsorption energies by a mean of 0.04 eV (1% of their mean size) and at most 0.11 eV. In one more the two cells' lowest sites were unlike structures, 1.1 eV apart."], "meanings": "An adsorption energy is from the clean slab and the free atom, and is negative where the atom binds. A barrier for hopping is the highest saddle on the lowest route that was found from the adatom's lowest site to a copy of it, less that site's energy. A structure counts as rearranged, and not as a site, if an atom of the slab has left its place, or if the adatom lies over 2 Å below where it would touch the slab from above (by covalent radii). In an exchange the adatom takes a surface atom's place, and that atom becomes the adatom. Its barrier also counts from the lowest site.", "doubts": ["Some of these results are doubtful; see the notes after them."], "energies_eV": {"barrier for hopping, in the easiest direction": {"PBEsol": 1.006, "RPBE": 0.905}, "barrier for exchange with a surface atom": {"PBEsol": 1.316, "RPBE": 1.306}, "adsorption energy": {"PBEsol": -4.298, "r²SCAN+rVV10": -3.239, "RPBE": -3.079}}, "not_found": ["r²SCAN+rVV10 has no barrier for hopping in the easiest direction, as its search ended with no route whose site and highest saddle it had both matched to converged ones."], "agreement_between_methods": ["The barrier for hopping spans 0.101 eV among these 2 methods, or 11% of their mean size.", "The adsorption energy spans 1.219 eV among these 3 methods, or 34% of their mean size.", "Of the easiest hop and exchange, the easiest hop is lower in PBEsol and RPBE.", "They agree on the sign of each energy that more than one of them gives."], "rates_per_second": {"about": "At 25, 100, 250 and 400 °C, for crossing one copy of that saddle from the site that its barrier counts from, by transition-state theory with no tunnelling or recrossing. Every method takes PBEsol's prefactors, which treat the adatom alone, on a held slab, as a quantum harmonic oscillator. The prefactors haven't been checked against measurements, and an error of 0.1 eV in a barrier changes a rate 49-fold at 25 °C and 5.6-fold at 400 °C.", "hopping, in the easiest direction": {"prefactor": "6.3e12, 6.2e12, 6.1e12, 6.0e12 (from vibrations of 4.3, 4.3 and 7.9 THz at the site, and 4.5 and 5.4 THz across the saddle)", "PBEsol": "6.2e-5, 1.6e-1, 1.2e3, 1.8e5", "RPBE": "3.2e-3, 3.7e0, 1.2e4, 1.0e6", "fastest_over_slowest": "51, 23, 9.4, 5.7"}, "exchange with a surface atom": {"prefactor": "6.3e12, 6.2e12, 6.1e12, 6.0e12 (assumed to be that for hopping in the easiest direction, so these rates may be tenfold off or more)", "PBEsol": "3.6e-10, 1.0e-5, 1.3e0, 8.4e2", "RPBE": "5.3e-10, 1.4e-5, 1.6e0, 1.0e3", "fastest_over_slowest": "1.5, 1.4, 1.2, 1.2"}}, "routes_in_PBEsol": {"barrier for hopping, in the easiest direction": "Routes of this height span the whole plane. On the corrected potential one of them has 2 moves, of 3.1 and 3.1 Å, and advances by (-3.1, 3.1) Å.", "barrier for exchange with a surface atom": "On the corrected potential the Mo atom that is pushed out ends 4.3 Å from where the adatom was."}, "sites_and_saddles_in_PBEsol": {"lowest site": {"place": "0.2 Å from a fourfold hollow", "nearest_neighbours_A": "1 Mo at 2.41, 1 Mo at 2.42, 2 Mo at 2.43, 1 Mo at 2.78", "height_over_the_clean_slab's_outermost_atom_A": 1.26, "most_displaced_atom_of_the_slab": "Mo, by 0.35 Å", "adatom's_Bader_charge_e": -0.08, "adatom's_Hirshfeld_moment_muB": 0.0, "change_in_the_work_function_eV": -0.15, "atoms_around_the_adatom_A": "Cr 0.00 0.00 0.00; Mo 1.47 1.47 -1.23; Mo -1.47 -1.47 -1.23; Mo 1.47 -1.49 -1.23; Mo -1.49 1.47 -1.23; Mo 0.00 0.00 -2.78; Mo 0.01 -3.13 -2.67; Mo -3.14 0.01 -2.67; Mo 3.15 0.01 -2.67; Mo 0.01 3.16 -2.67"}, "saddle of the hop": {"energy_over_the_lowest_site_eV": 1.006, "place": "a bridge", "nearest_neighbours_A": "2 Mo at 2.18", "height_over_the_clean_slab's_outermost_atom_A": 0.91, "most_displaced_atom_of_the_slab": "Mo, by 0.41 Å", "adatom's_Bader_charge_e": 0.1, "adatom's_Hirshfeld_moment_muB": 1.46, "cell's_moment_muB": 1.45, "change_in_the_work_function_eV": 0.04, "adatom's_rough_share_of_the_motion_along_the_path": 0.76, "atoms_around_the_adatom_A": "Cr 0.00 0.00 0.00; Mo 0.04 -2.04 -0.78; Mo 0.01 2.04 -0.78; Mo -1.50 0.00 -2.30; Mo 1.57 0.00 -2.29; Mo -2.90 1.50 -0.90; Mo -2.95 -1.50 -0.92; Mo 2.98 -1.51 -0.91; Mo 3.03 1.50 -0.92"}, "saddle of the exchange": {"energy_over_the_lowest_site_eV": 1.316, "nearest_neighbours_A": "1 Mo at 2.22, 1 Mo at 2.31, 2 Mo at 2.56", "height_over_the_clean_slab's_outermost_atom_A": 0.41, "most_displaced_atom_of_the_slab": "Mo, by 1.29 Å, with its neighbours 1 Cr at 2.31, 1 Mo at 2.38, 2 Mo at 2.72 Å", "adatom's_Bader_charge_e": 0.04, "adatom's_Hirshfeld_moment_muB": 0.0, "change_in_the_work_function_eV": 0.1, "adatom's_rough_share_of_the_motion_along_the_path": 0.47, "atoms_around_the_adatom_A": "Cr 0.00 0.00 0.00; Mo 0.74 0.74 -1.96; Mo -1.63 -1.63 0.05; Mo -1.06 2.31 -0.35; Mo 2.31 -1.06 -0.35; Mo -2.39 0.58 -1.74; Mo 0.58 -2.39 -1.74; Mo 2.16 2.16 -0.43; Mo -0.92 -0.92 -3.41; Mo -2.58 -2.58 -1.92; Mo -0.93 2.24 -3.41; Mo 2.24 -0.93 -3.41"}, "end of the exchange": {"nearest_neighbours_A": "1 Mo at 2.35, 1 Mo at 2.46, 2 Mo at 2.58, 1 Mo at 2.73", "height_over_the_clean_slab's_outermost_atom_A": -0.08, "most_displaced_atom_of_the_slab": "Mo, by 2.64 Å, with its neighbours 1 Cr at 2.35, 2 Mo at 2.50, 1 Mo at 2.59, 1 Mo at 2.86 Å", "place": "in the place of the atom that it pushed out", "adatom's_Bader_charge_e": 0.2, "adatom's_Hirshfeld_moment_muB": 0.0, "change_in_the_work_function_eV": -0.22, "atoms_around_the_adatom_A": "Cr 0.00 0.00 0.00; Mo -1.32 -1.32 1.44; Mo -1.42 -1.42 -1.42; Mo 1.72 -1.40 -1.33; Mo -1.40 1.72 -1.33; Mo 1.70 1.69 -1.31; Mo 0.10 -2.89 0.11; Mo -2.89 0.10 0.11; Mo 0.14 0.14 -2.94; Mo 0.18 3.13 0.06; Mo 3.14 0.18 0.06; Mo -2.90 -2.90 0.13; Mo 0.15 -2.99 -2.93; Mo -2.99 0.16 -2.93"}}, "in_the_other_searches": {"r²SCAN+rVV10": {"lowest site": {"place": "a fourfold hollow", "nearest_neighbours_A": "2 Mo at 2.66, 1 Mo at 2.67, 1 Mo at 2.74, 1 Mo at 2.88", "size_of_the_adatom's_moment_muB": 3.64}}}, "clean_surface": {"work_function_eV": {"PBEsol": 4.1, "r²SCAN+rVV10": 4.1, "RPBE": 3.81}, "top_layer's_d_band_centre_from_the_Fermi_level_eV": {"PBEsol": {"Mo": -0.02}}, "largest_Hirshfeld_moment_of_an_atom_muB": {"PBEsol": 0.0, "r²SCAN+rVV10": 0.7, "RPBE": 0.0}}, "free_atom": {"moment_muB": {"PBEsol": 6.0, "r²SCAN+rVV10": 6.0, "RPBE": 6.0}}, "notes_on_the_results": {"doubts": ["The search in r²SCAN+rVV10 stopped at its limit of paths or time, with rival routes untraced, so a barrier may be too high, and the direction that is called the easiest is only the easiest that was found.", "At the saddle of the hop an atom far from the adatom has moved by 0.4 Å, so its energy probably depends on the cell's size.", "The methods give the adatom unlike spins at its lowest site, with 0.0 μB in PBEsol, 3.6 μB in r²SCAN+rVV10 and 0.0 μB in RPBE.", "The clean slab is magnetic in r²SCAN+rVV10 (up to 0.70 μB on an atom), but not in PBEsol and RPBE. That magnetism may be an error of the functional, which its values then carry."]}, "run_times": ["r²SCAN+rVV10 relaxation of a bulk metal in the DFT code (1 atoms): 9 s on 8 vCPUs (AMD EPYC).", "r²SCAN+rVV10 relaxation of a clean slab (96 atoms): 3,451 s on 16 vCPUs (AMD EPYC).", "PBEsol relaxation of a bulk metal in the DFT code (1 atoms): 7 s on 8 vCPUs (AMD EPYC).", "PBEsol relaxation of a clean slab, 2 runs (96 atoms): 278 to 531 s each on 16 vCPUs (AMD EPYC).", "search for sites and paths on the learned potential PET-OMat-S v1.0.0 (97 atoms): 433 s on 8 vCPUs (AMD EPYC).", "PBEsol single points that steer the search in the DFT code, 12 runs (97 atoms): 14 to 23 s each on one H100.", "search for sites and paths on the learned potential PET-OMat-S v1.0.0, corrected to the DFT points so far, 8 runs (97 atoms): 147 to 2,766 s each on 8 vCPUs (AMD EPYC, Intel Xeon).", "PBEsol points that settle a minimum, and its search for lower states, in the DFT code, 4 runs (97 atoms): 57 to 135 s each on one H100.", "PBEsol points that settle a saddle, and its search for lower states, in the DFT code, 7 runs (97 atoms): 66 to 155 s each on one H100.", "PBEsol single point of a clean slab, with the search for lower states, in the DFT code (96 atoms): 424 s on 16 vCPUs (AMD EPYC).", "PBEsol states of a free atom in the DFT code (1 atoms): 10 s on 8 vCPUs (AMD EPYC).", "PBEsol single points for the adatom's vibrations in the DFT code, 3 runs (97 atoms): 23 to 40 s each on one H100.", "r²SCAN+rVV10 single point of a clean slab, with the search for lower states, in the DFT code (96 atoms): 3,550 s on 16 vCPUs (Intel Xeon).", "r²SCAN+rVV10 states of a free atom in the DFT code (1 atoms): 31 s on 8 vCPUs (AMD EPYC).", "r²SCAN+rVV10 points that settle a saddle, and its search for lower states, in the DFT code, 30 runs (97 atoms): 145 to 969 s each on one H100.", "r²SCAN+rVV10 points that settle a minimum, and its search for lower states, in the DFT code, 12 runs (97 atoms): 121 to 371 s each on one H100.", "r²SCAN+rVV10 single points that steer the search in the DFT code, 25 runs (97 atoms): 50 to 152 s each on one H100.", "search for sites and paths on the learned potential PET-OMat-S v1.0.0, corrected to the DFT points so far, 11 runs (97 atoms): 2,864 to 15,125 s each on 16 vCPUs (AMD EPYC, Intel Xeon).", "RPBE relaxation of a bulk metal in the DFT code (1 atoms): 7 s on 8 vCPUs (AMD EPYC).", "RPBE relaxation of a clean slab, 2 runs (96 atoms): 254 to 824 s each on 16 vCPUs (AMD EPYC).", "RPBE single point of a clean slab, with the search for lower states, in the DFT code (96 atoms): 613 s on 16 vCPUs (AMD EPYC).", "RPBE states of a free atom in the DFT code (1 atoms): 10 s on 8 vCPUs (AMD EPYC).", "RPBE points that settle a saddle, and its search for lower states, in the DFT code, 3 runs (97 atoms): 127 to 147 s each on one H100.", "RPBE points that settle a minimum, and its search for lower states, in the DFT code (97 atoms): 74 s on one H100."]}